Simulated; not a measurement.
{"formula": "Y2ZrO5", "space_group": "Pnma", "property": "refractive index and optical absorption", "method": {"name": "r²SCAN by independent particles, moved to HSE06's gap, without excitons, local fields, phonons or spin–orbit coupling", "program": "dft", "known_error": "In our tests on 54 crystals with direct gaps over 1.2 eV, it missed the refractive index measured below the gap by 3% on average, while Abbe numbers were about a quarter too high, and absorption near the edge was often only half the measured."}, "notes": ["The remaining notes are on the crystal's structure and ground state.", "The gap in r²SCAN is typically 20 to 30% too narrow, by our tests."], "structure": {"cell": {"a": 9.63, "b": 6.559, "c": 5.972}, "sites": [["Y", "8d", 0.1747, 0.0015, 0.0176], ["Zr", "4c", 0.0055, 0.25, 0.5611], ["O", "4c", 0.004, 0.25, 0.9421], ["O", "4c", 0.1843, 0.25, 0.3331], ["O", "4c", 0.2926, 0.25, 0.8117], ["O", "8d", 0.0949, 0.5283, 0.6538]], "relaxed_in": "r²SCAN", "starting_structure": "a calculated one from the Alexandria database"}, "values": {"refractive_index_at_long_wavelengths": 2.09, "electronic_permittivity": 4.35, "refractive_index_at_589_nm": 2.12, "refractive_index_at_589_nm_by_polarisation": {"along a": 2.12, "along b": 2.15, "along c": 2.1}, "birefringence_at_long_wavelengths": 0.048, "birefringence_at_589_nm": 0.051, "abbe_number": 44, "onset_of_direct_absorption_at_1_per_μm_eV": 5.41, "onset_above_band_gap_eV": 0.71, "onset_of_direct_absorption_at_10_per_μm_eV": 6.17, "direct_absorption_at_589_nm_per_μm": 0, "efficiency_of_an_ideal_solar_cell_0.5_μm_thick_by_direct_absorption_percent": 0.0}, "ground_state": {"method": "r²SCAN", "program": "dft", "energy_above_hull_meV_per_atom": 30, "magnetic_order": "none"}, "notes_on_the_results": {"notes": ["Every transition is moved up by 1.00 eV, which makes the least direct gap 4.70 eV, as in HSE06. That is also its band gap.", "The transition across r²SCAN's least direct gap, at Γ, is forbidden or nearly so: its Kane energy 2|p|²/m is under 0.01 eV. The first transition at that point whose mean Kane energy is 1 eV or more lies 1.83 eV higher.", "Direct absorption that is under 1 per μm, but can still matter in a thick piece, begins at the least direct gap of 4.70 eV.", "Some polarisation reaches 1 per μm at 5.15 eV, and at 5.81 eV all of them do, a spread of 0.66 eV. By axis, it is first reached at 5.37 eV along a, 5.15 eV along b and 5.72 eV along c. In between, the strongest absorption falls back to 1.4 per μm, at 5.48 eV.", "Up to 12 eV, the mean ε₂, smoothed, has a peak of 9.1 at 10.0 eV.", "The onsets share the error of HSE06's gap. In our tests on crystals other than halides to which it gave 4 to 6 eV, HSE06 missed 14 measured band gaps by 0.4 eV on average, nearly always too narrow, and 28 edges of absorption by as much, either way."]}, "run_times": {"this_property": ["HSE06 single point with band energies (32 atoms, 18 k-points, bands at 5 k-points): 33 s on 16 vCPUs (AMD EPYC).", "r²SCAN single point with independent-particle optics, 2 runs (32 atoms, 48 k-points): 31 s (1 k-point for the optics, 112 empty bands) and 9.7 min (146 empty bands) on 4 vCPUs (AMD EPYC).", "Together these used 50 vCPU-minutes."]}}